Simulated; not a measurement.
{"formula": "UPuRuPd", "space_group": "F-43m", "property": "optical response and colour of a metal", "method": {"name": "r²SCAN", "program": "dft", "known_error": "In our tests on 21 metals, its reflectance near 633 nm missed the measured one by 4 percentage points in the median, but by 19 to 28 in copper, TiN and AuAl₂, and in an earlier test by 38 in VN."}, "notes": ["The spectrum is that of independent particles, without local fields or spin–orbit coupling. The free electrons' damping isn't calculated, but taken as 0.1 eV. The transitions between bands are smeared by 0.1 eV, and their lifetimes, which would smooth peaks and dips, are left out.", "A reflectance is a flat surface's at normal incidence, and the colour is that of its mirror reflection in daylight. They and ε are means over polarisations. The film is free-standing and has that mean ε, and the sunlight is AM1.5G. The sphere is far smaller than the wavelength, and a value for a range is a mean over photon energy.", "The lowest plasmon is taken as the first energy at which ε₁ rises through zero with an ε₂ under 2, or under 5 if that zero is sharp. The strongest peak of energy loss can lie far higher. Over 8 eV ε₁ often grazes zero, so the plasmon can be many eV wide, and another zero could have counted. Its energy hasn't been tested against measurement.", "The remaining notes are on the crystal's structure and ground state.", "A partly filled 5f shell has several states in r²SCAN, and a calculation can end in one that is up to 0.1 eV per atom above the lowest, with another gap and another ranking of the magnetic orders. In our tests, r²SCAN's volumes for metals with moments on plutonium ran from 6% too small to 10% too large.", "The ground state's moments on plutonium are the spins alone, without the orbital moments that spin–orbit coupling brings. The real moments on plutonium, and their order, may be quite different, and in many such metals they vanish.", "r²SCAN can give a metal moments that are too large, or that the real one lacks, and can choose the wrong order."], "caution": "The crystal's structure or ground state is in some doubt; see the notes after the results.", "values": {"unscreened_plasma_energy_of_free_electrons_eV": 1.38, "polarisation_of_plasmon_and_onset": "in the direction in which the crystal conducts best", "lowest_plasmon_eV": 14.07, "interband_onset_eV": null, "reflectance_percent": {"450 nm": 64, "550 nm": 64, "633 nm": 66, "650 nm": 66}, "permittivity_at_633_nm": {"ε1": -0.94, "ε2": 46}, "interband_ε2": {"0.5 eV": 77, "0.75 eV": 69, "1 eV": 60, "1.25 eV": 62, "1.5 eV": 59, "2 eV": 44, "3 eV": 23, "5 eV": 15}, "plasmonic_quality_−ε1/ε2_at_633_nm": 0.02, "colour_CIELAB": {"L*": 85, "a*": 0, "b*": 1, "C*": 1}, "sunlight_absorbed_by_an_opaque_piece_percent": 34, "daylight_through_a_10_nm_film_percent": 10, "width_of_hyperbolic_range_eV": null, "absorption_of_a_small_sphere_in_water_um2_per_um3": {"400 to 700 nm": 8.1, "700 to 1350 nm": 2.2}, "mean_interband_ε2_from_800_to_2500_nm": 65}, "structure": {"cell": {"a": 6.523}, "sites": [["U", "4a", 0, 0, 0], ["Pu", "4c", 0.25, 0.25, 0.25], ["Ru", "4d", 0.75, 0.75, 0.75], ["Pd", "4b", 0.5, 0.5, 0.5]], "relaxed_in": "r²SCAN", "starting_structure": "a calculated one from the Open Quantum Materials Database"}, "ground_state": {"method": "r²SCAN", "program": "dft", "energy_above_hull_meV_per_atom": 97, "magnetic_order": "antiferromagnetic"}, "notes_on_the_results": {"notes": ["The free electrons' plasma energy is 1.38 eV (1.7 along c, 1.2 along b and 1.2 along a). The plasmon is given for light polarised in the direction in which the crystal conducts best. With the transitions between bands, the lowest plasmon lies at 14.07 eV, where that polarisation's ε₁ rises through zero and ε₂, with the free electrons' part, is 1.0.", "For light polarised in the direction in which the crystal conducts best, the ε₂ of the transitions between bands is already over 1 at 0.3 eV, the lowest energy that is looked at, so no onset is given. A clear window, in which it stays under 1 just above the plasmon, is looked for only where the plasmon lies under 5 eV.", "The absorption of a small sphere of it in water has no strong, clear peak between 0.5 and 5 eV, but rises to 35 μm² per μm³ by 5 eV. The sphere's plasmon needs ε₁ near −3.5 and a small ε₂.", "These are the figures of the magnetic order that is given, and can change much with that order. The plasma energy and colour can be far off if the moments are false. Correlation, which makes the electrons of a narrow f band heavier, is left out, so the real plasma energies are probably lower. Its magnetic order, with its orbitals, has less symmetry than the structure, and so adds to any difference between polarisations. Domains, or warmth, would average that part out. r²SCAN misplaces the f levels of uranium and Pu, so the transitions from or to them are unreliable.", "The order of its spins splits polarisations that the structure makes alike, so its contrast between polarisations and any hyperbolic range may owe something to that order, and aren't given as values.", "The remaining notes are on the crystal's structure and ground state.", "DFT can miss strong correlation in the 5f bands of uranium and plutonium, so the real states at the Fermi level may be quite different.", "Spin–orbit coupling takes the ground state's density of states at the Fermi level from 0.48 to 0.57 per eV per atom."]}, "run_times": {"this_property": ["r²SCAN single point with independent-particle optics (8 atoms, 640 k-points, 110 empty bands, k·p interpolation between the k-points, spin-polarised): 45 min on 16 vCPUs (Intel Xeon)."]}}